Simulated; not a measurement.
{"formula": "K2SrF6", "space_group": "P-1", "property": "orbital make-up of the electronic states", "method": {"name": "r²SCAN, with Löwdin's projections of the states", "program": "our DFT code", "known_error": "In our tests on 61 crystals, our DFT code and VASP agreed within 0.05 eV on a centre and 1 point on a share nine times in ten, but another choice of orbitals often changes a share by 10 to 60% of itself, and typically moves a centre by 0.1 eV, or by 0.3 for an early metal's d and 0.7 for a metal's p."}, "notes": ["Our DFT code projects the states on free atoms' orbitals, made orthogonal by Löwdin's method, and our own script averages over energy, so counts and shares are approximate.", "A shell's centre is the mean energy of the middle 80% of its filled states, over all its element's atoms, and its marks are the means around their 10% and 90% points. Its count includes its share of the bonds, so a formally empty shell has one too.", "What a shell has below the lowest energy that is counted, as in the 2s bands of N, O and F, is left out, so its count can be short.", "Energies are from the valence-band top, and states are counted down to −12 eV, or −17 for K 3p. A shell may have gaps between its marks, so its centre is a mean and needn't be a level. Weight in a distant band can pull a mark far out, and the centre too.", "The shares of the highest filled and the lowest empty state are means over any states that are degenerate with them. Those within 0.3 eV can differ, since a flatter band nearby can outweigh that state.", "The rest of the states lies in shells that aren't named, such as most elements' outer s, or in no orbital, as between the atoms. Most metals' empty p shells aren't projected on, so their neighbours' counts and shares take in part of that weight.", "The empty d shell of Sr is projected on for the shares, and not for the counts.", "The d shell of Sr is wide enough to take in part of the neighbours' states, so its weight in the filled states can be too high.", "The remaining notes are on the crystal's structure and ground state.", "The gap of a halide in r²SCAN is typically 25 to 35% too narrow, by our tests."], "structure": {"cell": {"a": 3.686, "b": 6.34, "c": 6.975, "alpha": 104.9, "beta": 98.69, "gamma": 106.64}, "sites": [["K", "2i", 0.1497, 0.3987, 0.7062], ["Sr", "1a", 0, 0, 0], ["F", "2i", 0.2045, 0.3044, 0.3226], ["F", "2i", 0.4167, 0.0832, 0.4516], ["F", "2i", 0.4062, 0.7664, 0.0622]], "relaxed_in": "r²SCAN", "starting_structure": "a calculated one from the Alexandria database"}, "values": {"filled_shells": {"K 3p": {"electrons_per_atom": 6.0, "centre_eV": -9.44, "lower_mark_eV": -9.6, "upper_mark_eV": -9.3}, "F 2p": {"electrons_per_atom": 5.5, "centre_eV": -1.1, "lower_mark_eV": -4.2, "upper_mark_eV": -0.2}}, "shares_within_0.3_eV_of_the_valence_band_top_percent": {"F 2p": 98, "the rest": 2}, "shares_within_0.3_eV_of_the_conduction_band_bottom_percent": {"F 2p": 98, "the rest": 2}, "shares_of_the_highest_filled_state_percent": {"F 2p": 99, "the rest": 1}, "shares_of_the_lowest_empty_state_percent": {"F 2p": 97, "the rest": 3}}, "ground_state": {"method": "r²SCAN", "program": "our DFT code", "energy_above_hull_meV_per_atom": 75, "magnetic_order": "none"}, "notes_on_the_results": {"notes": ["The highest energy at which K 3p holds most of the states is −9.26 eV, and the next band begins 3.55 eV above that."]}, "run_times": {"this_property": ["Our DFT code, r²SCAN single point with density of states, 2 runs (9 atoms, 160 k-points, 1,440-point k-mesh for the density of states): 37 to 39 s each on 16 vCPUs (Intel Xeon).", "Of these, the runs added for the analysis of the shells (methods run: r²SCAN) used 9.9 vCPU-minutes.", "Of these, the runs added for the analysis of the band edges (methods run: r²SCAN) used 10 vCPU-minutes.", "A calculation may also rest on runs that weren't added for it."]}}